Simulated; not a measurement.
{"formula": "Ba2TaMoN5", "space_group": "Cmc2_1", "property": "spontaneous polarisation and its reversal", "method": {"name": "r²SCAN, with a search for a non-polar structure from which the Berry phase could be followed, at 0 K", "program": "The DFT code, with our own scripts for that search", "known_error": "In our tests on eight crystals a second program repeated the reference's energy within about 4 meV per atom, but those references all had sound paths to their crystals, and lay less than 200 meV per atom above them."}, "notes": ["The reference was relaxed with its symmetry held, and is given with its own axes, origin and order of sites.", "References were sought only in the crystal's primitive cell. An antipolar order that needs a larger cell wasn't tried, and could lie far lower, even below the crystal.", "The values leave out spin–orbit coupling.", "The remaining notes are on the crystal's structure and ground state.", "The gap in r²SCAN is typically 20 to 30% too narrow, by our tests."], "caution": "Some of these results are doubtful; see the notes after them.", "structure": {"cell": {"a": 3.35, "b": 15.751, "c": 11.41}, "sites": [["Ba", "4a", 0, 0.1168, 0], ["Ba", "4a", 0, 0.1358, 0.3551], ["Ta", "4a", 0, 0.2138, 0.6427], ["Mo", "4a", 0, 0.4417, 0.2312], ["N", "4a", 0, 0.0382, 0.6513], ["N", "4a", 0, 0.2932, 0.0395], ["N", "4a", 0, 0.3274, 0.2765], ["N", "4a", 0, 0.3282, 0.6722], ["N", "4a", 0, 0.4968, 0.3649]], "relaxed_in": "r²SCAN", "starting_structure": "a calculated one from the Alexandria database"}, "values": {"spontaneous_polarisation_μC_per_cm2": null, "switching_barrier_upper_bound_meV_per_atom": null, "polar_well_depth_upper_bound_meV_per_atom": null, "ideal_switching_field_upper_bound_MV_per_cm": null, "reference_energy_above_the_crystal_meV_per_atom": 462, "reference_structure": {"space_group": "Cmcm", "cell": {"a": 3.42, "b": 16.805, "c": 10.276}, "sites": [["Ba", "8f", 0, 0.3871, 0.064], ["Ta", "4c", 0, 0.7083, 0.25], ["Mo", "4c", 0, 0.0643, 0.25], ["N", "4a", 0, 0, 0], ["N", "4c", 0, 0.5204, 0.25], ["N", "4c", 0, 0.8145, 0.25], ["N", "8f", 0, 0.1645, 0.1334]]}}, "ground_state": {"method": "r²SCAN", "program": "dft", "energy_above_hull_meV_per_atom": 60, "magnetic_order": "none"}, "notes_on_the_results": {"notes": ["No polarisation or barrier is given. The reference is a non-polar structure halfway to the reversed crystal, but it has no gap, or one under 0.15 eV, in r²SCAN (whose gaps are usually too narrow). Each atom is taken straight to a nearby place of its kind in the reversed copy, so routes on which a group turns far, and most on which layers slide, aren't tried.", "The reference lies so high that it says little of how firmly the crystal is polar, and no depth is given for the polar well.", "The search went on to far references, which take a large shear, or a shift of over 1.2 Å for some atom or 0.56 Å as a root mean square, but any that DFT was given couldn't be relaxed, or changed too far as it relaxed."]}, "run_times": {"this_property": ["r²SCAN relaxation, 4 runs (18 atoms): from 12 s (40 k-points, 12 steps) to 68 s (45 k-points, 29 steps) on 16 vCPUs, summing to 2.5 min.", "r²SCAN single point, 2 runs (18 atoms): 28 s (375 k-points) and 31 s (480 k-points) on 16 vCPUs (Intel Xeon).", "Together these used 55 vCPU-minutes."]}}